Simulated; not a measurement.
{"property": "adsorption energy", "adsorbate": "PH3", "adsorbate_name": "phosphine", "adsorbate_formula": "H3P", "surface": "bare amorphous Al₂O₃", "series": ["Adsorption of the hydrides of Si, P, S and Cl on bare amorphous Al₂O₃, changing the element", "Adsorption of PH3 on bare Al₂O₃, changing its form and face", "Adsorption of PH3 on amorphous Al₂O₃, changing how the surface is ended"], "definition": "The energy of the slab with one adsorbate, less those of the relaxed clean slab and the free adsorbate, so that a negative one means binding. It has no zero-point, thermal or spin–orbit term.", "method": "Plane-wave PAW DFT, with a dipole correction and Gaussian smearing of 0.01 eV, extrapolated to none. r²SCAN+rVV10 relaxed the slabs at a cutoff of 570 eV with the Γ point. rev-vdW-DF2, RPBE-D3, HSE06-D3 and ωB97M-V are self-consistent single points on those structures, at 510 eV (570 for ωB97M-V). D3 is the dftd3 library's, with zero damping for RPBE and Becke–Johnson damping for HSE06. The free adsorbate is in a box, at Γ. The DFT code's cutoffs are the middle of a smooth edge, and its single points have its search for lower electronic states. The slab's runs have no spin, and that with the adsorbate was tested for a magnetic state.", "slab": "The slab was cut from a glass that the learned potential PET-MAD-S 1.6 quenched from the melt, and that r²SCAN+rVV10 relaxed to zero stress. Its lower part is held, and carries three split water molecules. That potential placed the water, and annealed the slab, and r²SCAN+rVV10 then chose among several forms. Its cell has 36 Al, 57 O and 6 H, and one adsorbate on one side, which is 0.90 per nm².", "search": "The learned potential PET-MAD with D3 proposed poses from 80 starts and 48 further moves. DFT took a few steps in 10 trials, and went on to relax 4. The search was for the whole molecule, and didn't look for its reactions, whose products may lie much lower. Starts were put in contact, so a barrier may lie between the gas and a structure here.", "known_errors": "Against 25 measured energies of small molecules on bare MgO, TiO₂ and ZnO, r²SCAN+rVV10 passed our check. It missed them by 0.12 eV on average (20% of their mean), always binding too strongly, and changes between like cases by 0.08 eV (23%). The other methods' errors in the energies were 9% in rev-vdW-DF2, 17% in RPBE-D3, 24% in HSE06-D3 and 19% in ωB97M-V. None of those adsorbates had P, so this case counts as unchecked. In 76 adsorptions of molecules on silicon and, less often, its oxide and nitride, mostly weak ones, the mean differences from our values corrected to CCSD(T) were 8% (0.05 eV) for r²SCAN+rVV10, 10% for rev-vdW-DF2, 12% for ωB97M-V, 15% for RPBE-D3 and 17% for HSE06-D3. In 70 random cases, two searches that were at least as thorough as this one differed by over 0.05 eV in five (by up to 1.2 eV, or about 50%), and in a sixth only one of them found a minimum with the molecule whole. So a lower structure is missed in a few per cent or more. In 25 cases, 1.3 to 2 times the area moved the energy by 0.02 eV on average (1%), and 0.19 at most. In 27 cases on nine crystalline faces, a slab half as thick again moved it by 0.01 eV on average (1%) and 0.08 at most, but on rutile TiO₂(110) the thickness moved it by up to 0.3 eV (12%). ", "notes": ["This is one patch of 1.1 nm² of one glass, whose sites differ from each other and from other patches'."], "log10_of_the_desorption_rate_per_s": {"about": "Only an estimate, which takes the binding energy for the barrier. Its prefactor of 1e15 per second is assumed, and could be off by two or three powers of ten. Each 0.1 eV of error in the energy is about another, and r²SCAN+rVV10 mostly binds too strongly, so the true rate is probably higher, and may lie outside the range. A reaction may come first.", "150 °C": {"r²SCAN+rVV10": 5, "range_over_the_functionals": [4, 6]}, "300 °C": {"r²SCAN+rVV10": 8, "range_over_the_functionals": [7, 8]}}, "in_r²SCAN+rVV10": {"geometry": {"about": "A bond here is a distance within 0.4 Å of the sum of two covalent radii, or 0.3 Å with H.", "binding": "Its P is bonded to 1 Al of the surface. Within the slab 1 Al–O bond formed.", "bonds_to_the_surface": {"adsorbate P (which had bonds to 3 H) to surface Al (which had bonds to 4 O)": {"ang": [2.58], "bond_index_ICOBI": [0.47]}}, "height_of_its_lowest_P_over_the_outermost_O_ang": 0.85, "its_most_changed_bonds_free_and_adsorbed_ang": {"P–H": [[1.419, 1.405], [1.419, 1.409], [1.419, 1.41]]}, "angles_free_and_adsorbed_deg": {"at its bonded P": [[92.8, 92.8, 92.8], [98.7, 99.6, 100.6]]}, "largest_move_in_the_slab_but_for_H_ang": {"O": 0.59}, "shortest_distance_to_its_periodic_images_ang": 8.59}, "parts_of_the_energy_eV": {"straining_the_slab": 0.29, "straining_the_adsorbate": 0.08, "joining_the_two_in_those_shapes": -1.22}, "rVV10's_term_within_the_whole_eV": -0.18, "bader_charges_e": {"net_on_the_adsorbate's_atoms": 0.04, "at_its_closest_bonds_before_and_after": {"adsorbate P (which had bonds to 3 H)": [1.52, 1.5], "surface Al (which had bonds to 4 O)": [2.56, 2.55]}}, "dipole_of_the_free_adsorbate_debye": 0.64, "shift_of_the_vacuum_level_on_adsorption_eV": -0.86, "vibrations": {"about": "Harmonic and unscaled. The slab is fixed but for atoms bonded to the adsorbate (unless 6.5 or more times as heavy as their partner), so some modes are partly the slab's. The zero-point change is with all of it fixed. The adsorbed list has only modes with over 12% of their kinetic energy on the adsorbate, so it may lack the Al–P stretching against the surface, in which mostly the slab's lighter atom moves. Modes against the surface are rough, and those under 100 cm⁻¹ aren't listed.", "free_per_cm": [2404, 2403, 2392, 1132, 1132, 1000], "adsorbed_per_cm": [2493, 2465, 2448, 1110, 1106, 973, 408, 391, 326, 167, 161], "change_of_zero_point_energy_on_adsorption_eV": 0.09}, "other_relaxed_structures": [{"binding": "Its P is bonded to 1 Al of the surface.", "closest_bonds": ["adsorbate P (which had bonds to 3 H) to surface Al (which had bonds to 3 O), 2.50 Å"], "energy_from_the_same_zero_eV": -0.83}], "structure": {"about": "In Å, from the slab's nearest atom, with z along the outward normal.", "cell_ang": [[10.363, 0.0, 0.0], [-0.074, 10.699, 0.0], [0.0, 0.0, 27.0]], "adsorbate": ["P -1.57 -0.48 2.00", "H -0.84 -0.33 3.20", "H -2.63 0.40 2.26", "H -2.18 -1.72 2.28"], "nearest_atoms_of_the_slab": ["Al 0.00 0.00 0.00", "O -2.63 2.04 -0.01", "O -0.01 1.66 0.46", "O -2.26 -3.36 -0.33", "O -3.74 -0.81 -0.36", "O 0.42 -1.72 -0.13", "Al -2.82 0.64 -1.07", "Al -3.84 -2.57 -0.57", "O -1.17 0.11 -1.47", "Al -0.73 -2.70 -0.93", "Al -0.99 3.15 0.19"]}}, "orbital_levels_from_the_vacuum_eV": {"about": "A thin slab's edges differ from a thick crystal's, and may be those of either face. An empty level within 1.2 eV of the vacuum is left out.", "r²SCAN+rVV10": {"clean_slab_over_the_whole_zone": {"highest_filled": -7.2, "lowest_empty": -2.87}, "free_adsorbate": {"highest_filled": -6.95}, "with_the_adsorbate_on_the_mesh": {"highest_filled": -6.42, "lowest_empty": -2.0, "shares_of_those_on_the_adsorbate": [0.0, 0.03]}}, "HSE06": {"clean_slab_over_the_whole_zone": {"highest_filled": -8.03, "lowest_empty": -2.64}, "free_adsorbate": {"highest_filled": -7.51}, "with_the_adsorbate_on_the_mesh": {"highest_filled": -7.24, "lowest_empty": -1.77, "shares_of_those_on_the_adsorbate": [0.0, 0.05]}}}, "runs_below": "They are those on the slab with its adsorbate, and any that ran out of memory. The references' had like inputs, and are left out with their warnings. The first steps were stopped after six on purpose, which the DFT code can call a failure.", "run_times": ["search for poses with the learned potential PET-MAD-S 1.6.0 and D3 (103 atoms): 1,267 s on 16 vCPUs (AMD EPYC).", "r²SCAN+rVV10 first steps from several poses in the DFT code, 3 runs (103 atoms): 143 to 382 s each on 8 vCPUs (AMD EPYC, Intel Xeon).", "r²SCAN+rVV10 relaxation, 2 runs (103 atoms): 84 to 186 s each on 8 vCPUs (Intel Xeon).", "r²SCAN+rVV10 forces at displaced structures, for vibrations, in the DFT code (103 atoms): 1,586 s on 8 vCPUs (Intel Xeon).", "r²SCAN+rVV10 single point, 2 runs (103 atoms): 166 to 203 s each on 8 vCPUs (Intel Xeon).", "rev-vdW-DF2 and RPBE single points (103 atoms): 25 s on 8 vCPUs (AMD EPYC).", "HSE06 single point (103 atoms): 217 s on 8 vCPUs (Intel Xeon).", "ωB97M-V single point (103 atoms): 2,101 s on 8 vCPUs (Intel Xeon)."]}